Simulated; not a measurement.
{"formula": "LiSrAl3N4", "space_group": "P-1", "property": "relaxed structure and ground state", "method": {"name": "r²SCAN+rVV10", "program": "dft", "in_general": "The crystal is relaxed with density functional theory in a plane-wave PAW code, using r²SCAN+rVV10, with spin. That is r²SCAN, a meta-GGA functional, with the nonlocal rVV10 term for dispersion forces. DFT starts from a learned potential's guess (PET-MAD or PET-OMat) where that lies near the starting structure, and from the starting structure too where the guess goes far. A few collinear magnetic orders are tried wherever a moment survives, and the relaxation keeps the starting symmetry unless such an order lowers it. All this is at 0 K, for perfectly ordered crystals, without zero-point energy, spin–orbit coupling or a Hubbard U."}, "structure": {"cell": {"a": 5.825, "b": 7.457, "c": 9.899, "alpha": 83.59, "beta": 76.82, "gamma": 79.58}, "sites": [["Li", "2i", 0.032, 0.1745, 0.3876], ["Li", "2i", 0.2907, 0.32, 0.8551], ["Sr", "2i", 0.4768, 0.1157, 0.1282], ["Sr", "2i", 0.4961, 0.366, 0.3725], ["Al", "2i", 0.031, 0.9389, 0.1246], ["Al", "2i", 0.0522, 0.4542, 0.6234], ["Al", "2i", 0.0626, 0.7032, 0.8672], ["Al", "2i", 0.3208, 0.0571, 0.6001], ["Al", "2i", 0.3251, 0.5597, 0.1018], ["Al", "2i", 0.3315, 0.792, 0.3525], ["N", "2i", 0.1156, 0.4165, 0.2205], ["N", "2i", 0.1271, 0.145, 0.9954], ["N", "2i", 0.1506, 0.6328, 0.4718], ["N", "2i", 0.1583, 0.909, 0.7385], ["N", "2i", 0.3027, 0.791, 0.1671], ["N", "2i", 0.331, 0.2953, 0.6441], ["N", "2i", 0.3376, 0.0237, 0.4112], ["N", "2i", 0.3483, 0.5683, 0.9075]], "relaxed_in": "r²SCAN+rVV10", "starting_structure": "a calculated one from the Materials Project", "before_relaxation": {"space_group": "P-1", "cell": {"a": 5.885, "b": 7.531, "c": 9.998, "alpha": 83.58, "beta": 76.82, "gamma": 79.55}, "sites": [["Li", "2i", 0.0327, 0.1745, 0.3875], ["Li", "2i", 0.2906, 0.3201, 0.8559], ["Sr", "2i", 0.4762, 0.1165, 0.1283], ["Sr", "2i", 0.4975, 0.3653, 0.3737], ["Al", "2i", 0.0309, 0.9382, 0.1246], ["Al", "2i", 0.052, 0.4543, 0.6234], ["Al", "2i", 0.0642, 0.7037, 0.867], ["Al", "2i", 0.3211, 0.0572, 0.6], ["Al", "2i", 0.3244, 0.559, 0.1023], ["Al", "2i", 0.3319, 0.7915, 0.3521], ["N", "2i", 0.1137, 0.4163, 0.2202], ["N", "2i", 0.1263, 0.1449, 0.9961], ["N", "2i", 0.1512, 0.6319, 0.4711], ["N", "2i", 0.1591, 0.9097, 0.7389], ["N", "2i", 0.302, 0.7906, 0.1673], ["N", "2i", 0.3308, 0.2953, 0.644], ["N", "2i", 0.338, 0.0226, 0.4116], ["N", "2i", 0.3492, 0.5691, 0.9077]]}}, "values": {"volume_Å3_per_atom": 11.41, "density_g_per_cm3": 3.74, "formation_energy_eV_per_atom": -1.417, "cohesive_energy_eV_per_atom": 5.19, "band_gap_eV": 3.42, "least_direct_gap_eV": 3.63, "magnetic_order": "none"}, "notes_on_the_results": {"notes": ["Relaxed LiSrAl₃N₄: space group P-1, 36 atoms in the primitive cell, 11.41 Å³ per atom, 3.74 g/cm³", "Neighbours: Li1 and Li2 have 4 N (3 at 1.97 to 2.09 and 1 at 2.33 to 2.35 Å) [LiN₄, with angles of 88 to 122°]. Sr1 and Sr2 have 8 N at 2.63 to 2.97 Å [SrN₈ cube; more N from 3.54 Å]. Al1 and Al4 have 4 N at 1.86 to 1.96 Å and 2 Al at 2.61 to 2.64 Å [AlN₄, with angles of 93 to 120°]. Al2, Al3, Al5 and Al6 have 4 N at 1.87 to 1.96 Å and 1 Al at 2.62 to 2.64 Å [AlN₄, with angles of 93 to 119°]. N1 and N5 have 3 Al at 1.86 to 1.89 Å, 1 Li at 2.33 to 2.35 Å and 2 Sr at 2.75 to 2.97 Å. N2, N3, N4, N6, N7 and N8 have 3 Al at 1.86 to 1.96 Å, 1 Li at 1.97 to 2.09 Å and 2 Sr at 2.63 to 2.87 Å. The shortest Li–Al distance is 2.69 Å, Sr–Al 3.08 Å, Sr–Sr 3.16 Å, Li–Sr 3.21 Å and Li–Li 3.25 Å.", "Formation energy: −1.417 eV per atom, from bcc Li (space group Im-3m), fcc Sr (space group Fm-3m, ferromagnetic in r²SCAN+rVV10, unlike the real metal; the moments lower it by about 8 meV per atom), fcc Al (space group Fm-3m) and N₂ molecules.", "Magnetism: no moments survive from a start with parallel spins.", "Band gap (r²SCAN+rVV10): 3.42 eV, indirect, from a point near k = (0.13, 0.32, 0.5) to the zone-boundary point k = (0.5, 0.5, 0.5). The least direct gap is 3.63 eV, at a point near k = (0.23, 0.4, 0.54). Here k is in the reciprocal axes of the conventional cell."]}, "run_times": {"this_calculation": ["The learned potential PET-MAD, first guess at the structure, which DFT may not use (36 atoms): 16 s on 4 vCPUs (AMD EPYC).", "r²SCAN+rVV10 single point, 2 runs (36 atoms): 13 s (108 k-points) and 22 s (24 k-points, spin-polarised) on 16 vCPUs.", "r²SCAN+rVV10 relaxation (36 atoms, 24 k-points, 5 steps): 10 s on 16 vCPUs (AMD EPYC).", "r²SCAN+rVV10 single point with band energies, 3 runs (36 atoms, 30 k-points): from 9 s (bands at 30 k-points) to 15 s (bands at 118 k-points) on 16 vCPUs (AMD EPYC), summing to 38 s.", "Together these used 23 vCPU-minutes."]}}